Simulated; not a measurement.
{"formula": "YScSn", "space_group": "P4/nmm", "property": "magnetic ground state among collinear orders", "method": {"name": "r²SCAN", "program": "dft", "known_error": "On metals with no moment on V to Ni or in an f shell in our tests, it told rightly whether a magnet has a net moment or is an antiferromagnet in 4 of 7, gave moments to 7 of 18 that have no magnetic order, and made weak magnets' moments several times too large. Its competing phases and elements may have used any of our builds. Put on one zero, their energies agreed within 0.13 meV per atom in nine of ten, but about one magnetic run in fifty ended in another state."}, "notes": ["The values leave out spin–orbit coupling."], "structure": {"origin_choice": 2, "cell": {"a": 4.417, "c": 8.152}, "sites": [["Y", "2c", 0.25, 0.25, 0.3453], ["Sc", "2a", 0.75, 0.25, 0], ["Sn", "2c", 0.25, 0.25, 0.7381]], "relaxed_in": "r²SCAN", "starting_structure": "a calculated one from the Open Quantum Materials Database"}, "values": {"magnetic_order": "none", "kind_of_order_is_decided_in_this_method": true, "net_moment_μB_per_formula_unit": 0.0}, "ground_state": {"method": "r²SCAN", "program": "dft", "energy_above_hull_meV_per_atom": 12}, "notes_on_the_results": {"notes": ["The crystal lies 12 meV per atom above another structure of this formula, one built by analogy with a form of AcScSn, in space group I4/mmm.", "No lower state came from starting with parallel or opposed spins."]}}